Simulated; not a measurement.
{"formula": "NiAu2Zn4", "space_group": "I4/mmm", "property": "relaxed structure and formation energy", "method": {"name": "r²SCAN", "program": "dft", "known_error": "On alloys and other crystals with few anions or none in our tests, it missed measured formation enthalpies by 0.05 eV per atom and volumes by 1.5% on average. Its competing phases and elements may have used any of our builds. Put on one zero, their energies agreed within 0.13 meV per atom in nine of ten, but about one magnetic run in fifty ended in another state."}, "notes": ["A learned potential took the relaxation's first steps, and DFT finished it. No distortion of lower symmetry was looked for, except any that an order of spins or orbitals brings, so the crystal may be unstable against one.", "The values with spin–orbit coupling rest on a further run, with no atom moved. All the others leave it out.", "The hull is built from a list of measured and predicted phases of these elements, in the same method. Most of those were relaxed by a learned potential and then loosely by DFT, which in a few left the potential's cell as it was.", "In our tests the cohesive energies of 22 transition metals missed by 0.4 eV per atom on average, and a compound carries its elements' errors in proportion.", "The states at the Fermi level are averaged over about 0.1 eV.", "The formation energy is relative to ferromagnetic fcc Ni, fcc Au and hcp Zn.", "Our list of phases has no other structure of this formula, so none was compared."], "values": {"formation_energy_eV_per_atom": -0.168, "energy_above_hull_meV_per_atom": 60, "cohesive_energy_eV_per_atom": 2.65, "band_gap_eV": 0.0, "states_at_fermi_level_per_eV_per_atom": 0.36, "unenhanced_sommerfeld_coefficient_mJ_per_K2_per_mol_of_atoms": 0.86, "density_g_per_cm3": 11.11, "volume_Å3_per_atom": 15.25, "magnetic_order": "none", "formation_energy_with_spin_orbit_eV_per_atom": -0.174, "band_gap_with_spin_orbit_eV": 0.0, "states_at_fermi_level_with_spin_orbit_per_eV_per_atom": 0.37, "dimensions_of_bonding": 3, "is_polar": false, "nearest_neighbours_Å": {"Ni–Zn": 2.45, "Au–Zn": 2.68}, "neighbours": {"Ni": "8 Zn at 2.45 Å and 2 Au at 2.93 Å", "Au": "8 Zn (4 at 2.68 and 4 at 2.81 Å), 1 Ni at 2.93 Å and 4 Au at 2.97 Å", "Zn": "2 Ni at 2.45 Å, 5 Zn (1 at 2.54 and 4 at 2.97 Å) and 4 Au (2 at 2.68 and 2 at 2.81 Å)"}, "lowest_mixture_of_other_formulas": [{"formula": "AuZn", "space_group": "P2_13", "share_of_atoms": 0.571, "formation_energy_eV_per_atom": -0.232, "structure_is_by_analogy": true}, {"formula": "Ni16Zn53", "space_group": "Cmce", "share_of_atoms": 0.266, "formation_energy_eV_per_atom": -0.201, "structure_is_from": "the Materials Project"}, {"formula": "NiZn", "space_group": "P4/mmm", "share_of_atoms": 0.162, "formation_energy_eV_per_atom": -0.254, "structure_is_from": "the Materials Project"}], "energy_above_that_mixture_meV_per_atom": 60}, "structure": {"cell": {"a": 4.197, "c": 12.119}, "sites": [["Ni", "2a", 0, 0, 0], ["Au", "4e", 0, 0, 0.2416], ["Zn", "8g", 0, 0.5, 0.1047]], "relaxed_in": "r²SCAN", "before_relaxation": {"source": "a calculated one from the Alexandria database", "space_group": "I4/mmm", "cell": {"a": 4.286, "c": 12.192}, "sites": [["Ni", "2a", 0, 0, 0], ["Au", "4e", 0, 0, 0.2408], ["Zn", "8g", 0, 0.5, 0.1058]]}}, "notes_on_the_results": {"notes": ["The AuZn in the mixture lies 10 meV per atom below a measured form, which is in space group Pm-3m (COD 1510322).", "No lower state came from starting with parallel or opposed spins."]}, "run_times": {"relaxation_and_ground_state": ["The learned potential PET-OMat, first guess at the structure, which DFT may not use (7 atoms): 14 s on 4 vCPUs (AMD EPYC).", "r²SCAN single point, 8 runs: from 7 s (7 atoms, 288 k-points, light settings) to 31 s (14 atoms, 144 k-points, spin-polarised, light settings) on 4 vCPUs (AMD EPYC), summing to 1.9 min.", "r²SCAN single point (14 atoms, 144 k-points, spin-polarised, light settings): 14 s on 16 vCPUs (AMD EPYC).", "r²SCAN relaxation (7 atoms, 400 k-points, 9 steps): 19 s on 4 vCPUs (AMD EPYC).", "r²SCAN single point with band energies (7 atoms, 400 k-points, bands at 184 k-points): 18 s on 4 vCPUs (AMD EPYC).", "r²SCAN single point with density of states (7 atoms, 243 k-points, 1,944-point k-mesh for the density of states): 15 s on 4 vCPUs (AMD EPYC).", "r²SCAN+SOC single point with density of states (7 atoms, 243 k-points, 1,944-point k-mesh for the density of states): 16 s on 16 vCPUs (AMD EPYC).", "Together these used 20 vCPU-minutes."]}}